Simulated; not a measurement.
{"material": "amorphous In₀.₇La₀.₃O₁.₅ on 4H-SiC", "family": "amorphous insulators on GaN and silicon carbide", "design": {"channel": "4H-SiC", "host": "In", "guest": "La", "share": 0.3, "nitrogen": 0}, "what": "one cell of amorphous In₀.₇La₀.₃O₁.₅", "formula": "In31La13O66", "method": "Quenched from the melt with the learned potential PET-MAD, which also gave the vibrations, and relaxed with its cell in r²SCAN (our DFT code). The gap with vibrations is from one snapshot, so its difference from the gap at rest is noisy. A gap is at Γ. It passes over one filled level for every 20 anions, and up to as many empty ones that are spread over fewer than ten atoms. The optical permittivity is from r²SCAN in VASP.", "check_against_measurements": {"summary": "Barriers for holes were compared with 18 photoemission values from three groups, mostly of simple oxides on GaN. A change of insulator within one group's values was 0.63 eV off, against 1.03 eV for predicting no change, but among the metal oxides alone it was hardly better than predicting no change. Barriers for electrons failed the same check (1.6 eV off, no better than no change), and oxynitrides, the interface's own dipole and the other properties are unchecked.", "properties": {"barrier for holes": {"bar": "missed, with an error in a change of 0.63 eV, where 0.5 was allowed and predicting no change gives 1.03", "least_change_taken_as_resolved": "0.65 eV"}}, "failed": {"barrier for electrons": "an error in a change of 1.63 eV, against a bar of 0.50 and 1.60 for predicting no change"}}, "known_limit": "Against 12 measured cases on GaN and SiC, ten of this method's conduction edges were within about 0.8 eV, as often high as low. MgO's was about 3 eV too low, and that of an oxide of Al and Ti 1.5 eV too high. So a change in the barrier for electrons between insulators was no better than predicting none.", "caveats": ["By our own rule, a cell is partly crystallised if its cations' strongest Bragg peak is over half a perfect crystal's. Glassy ones have 0.15 to 0.4 of it, and some lie between.", "The hybrid's gaps of these glasses can miss those of real films by about 2 eV either way. Silica's is 9.9 eV against a measured 8.9 (Afanas'ev and Stesmans, 2000), and MgO's barriers on GaN are 2.3 eV for holes and 0.1 for electrons, against a measured 1.2 and 2.8 (Supardan and colleagues, 2019)."], "quench_ps": 13.8, "partly_crystallised": false, "density_g_cm3": 6.433, "optical_permittivity_zz": 4.244, "gap_ev": {"r2scan": 1.953, "hse06": 2.913, "dielectric_dependent_pbe0": 3.508, "dielectric_dependent_pbe0_with_vibrations": 3.289}, "cations": {"In": {"anions_around": 5.258, "median_bond_angstrom": 2.162}, "La": {"anions_around": 6.923, "median_bond_angstrom": 2.487}}, "largest_force_left_ev_angstrom": 0.032, "structure_from_learned_potential": {"lattice_angstrom": [[11.881, 0.0, 0.0], [0.0, 11.881, 0.0], [0.0, 0.0, 11.881]], "sites_fractional": [["O", 0.8641, 0.1372, 0.2009], ["O", 0.0658, 0.8002, 0.5682], ["O", 0.1964, 0.1577, 0.2384], ["La", 0.4748, 0.9697, 0.6972], ["O", 0.8059, 0.8726, 0.9449], ["In", 0.041, 0.4088, 0.0407], ["O", 0.9714, 0.8736, 0.2571], ["O", 0.2717, 0.9599, 0.1452], ["O", 0.8668, 0.3481, 0.0508], ["La", 0.8602, 0.7114, 0.3076], ["O", 0.6516, 0.2554, 0.1679], ["In", 0.9974, 0.4816, 0.3481], ["O", 0.2982, 0.912, 0.6521], ["O", 0.6799, 0.3358, 0.3676], ["In", 0.2516, 0.5033, 0.5078], ["O", 0.8748, 0.5794, 0.4562], ["In", 0.1048, 0.9279, 0.8841], ["In", 0.9338, 0.2218, 0.4971], ["In", 0.4044, 0.0064, 0.0289], ["In", 0.1688, 0.4219, 0.7576], ["In", 0.733, 0.1811, 0.7332], ["O", 0.7804, 0.5203, 0.6828], ["O", 0.7992, 0.8584, 0.4541], ["In", 0.8968, 0.1655, 0.0193], ["O", 0.9699, 0.5536, 0.9371], ["O", 0.8499, 0.6999, 0.1083], ["O", 0.7485, 0.9122, 0.1967], ["O", 0.5799, 0.8224, 0.8345], ["O", 0.0848, 0.4742, 0.5043], ["O", 0.5342, 0.3224, 0.5602], ["O", 0.6532, 0.3129, 0.8127], ["In", 0.3249, 0.1929, 0.8708], ["O", 0.2115, 0.7911, 0.8465], ["O", 0.3684, 0.1888, 0.048], ["O", 0.6002, 0.6833, 0.1238], ["O", 0.446, 0.8282, 0.0484], ["In", 0.8068, 0.3195, 0.2292], ["In", 0.3774, 0.2462, 0.5749], ["In", 0.1613, 0.7712, 0.4046], ["O", 0.1058, 0.4376, 0.2031], ["La", 0.968, 0.583, 0.6307], ["O", 0.8252, 0.5014, 0.2359], ["O", 0.8687, 0.7416, 0.7324], ["O", 0.9549, 0.0457, 0.4792], ["O", 0.8734, 0.2077, 0.8388], ["In", 0.3001, 0.2823, 0.1929], ["O", 0.0228, 0.7887, 0.967], ["In", 0.8745, 0.9982, 0.3319], ["La", 0.7064, 0.4761, 0.4978], ["O", 0.4118, 0.352, 0.8871], ["O", 0.0666, 0.2347, 0.0089], ["O", 0.2229, 0.9302, 0.4019], ["O", 0.0729, 0.6453, 0.3172], ["In", 0.6729, 0.9684, 0.8971], ["In", 0.1291, 0.6475, 0.9178], ["O", 0.3123, 0.408, 0.6417], ["La", 0.1605, 0.0299, 0.559], ["In", 0.1519, 0.0931, 0.0859], ["In", 0.5449, 0.7016, 0.9578], ["O", 0.0347, 0.0111, 0.7455], ["O", 0.4076, 0.1575, 0.7204], ["O", 0.5988, 0.4474, 0.0679], ["In", 0.3532, 0.4928, 0.979], ["La", 0.5717, 0.2601, 0.9937], ["O", 0.433, 0.2448, 0.3], ["La", 0.8283, 0.4248, 0.8491], ["O", 0.7128, 0.0109, 0.7243], ["O", 0.1473, 0.599, 0.7346], ["O", 0.5236, 0.0166, 0.1653], ["In", 0.867, 0.7083, 0.9181], ["In", 0.9059, 0.8773, 0.0916], ["O", 0.7161, 0.6088, 0.9119], ["O", 0.923, 0.3252, 0.364], ["In", 0.6866, 0.0852, 0.1824], ["O", 0.2994, 0.7182, 0.286], ["O", 0.4501, 0.5873, 0.8704], ["O", 0.5714, 0.8204, 0.5807], ["In", 0.2145, 0.76, 0.6739], ["In", 0.0291, 0.2001, 0.7669], ["La", 0.897, 0.9081, 0.6306], ["In", 0.6273, 0.2007, 0.4628], ["In", 0.2317, 0.56, 0.2324], ["In", 0.2933, 0.7915, 0.1293], ["O", 0.5996, 0.5734, 0.3677], ["O", 0.3441, 0.4982, 0.3645], ["O", 0.5117, 0.0517, 0.8978], ["La", 0.3642, 0.0472, 0.328], ["In", 0.7303, 0.5629, 0.097], ["O", 0.5187, 0.8542, 0.3436], ["O", 0.7097, 0.0707, 0.3676], ["In", 0.5811, 0.8455, 0.1818], ["O", 0.2398, 0.0399, 0.9312], ["O", 0.7731, 0.2363, 0.5732], ["O", 0.1829, 0.467, 0.9324], ["O", 0.3478, 0.4413, 0.1438], ["In", 0.6346, 0.9283, 0.4551], ["La", 0.4671, 0.6868, 0.4452], ["O", 0.2866, 0.1469, 0.4776], ["O", 0.5528, 0.5781, 0.6058], ["O", 0.2741, 0.6788, 0.5268], ["La", 0.528, 0.4183, 0.2611], ["O", 0.5261, 0.0631, 0.5116], ["O", 0.994, 0.3987, 0.7455], ["La", 0.6677, 0.6991, 0.7055], ["La", 0.5049, 0.4329, 0.7309], ["O", 0.7256, 0.1066, 0.9993], ["O", 0.0668, 0.2098, 0.5988], ["O", 0.0059, 0.0132, 0.0225], ["O", 0.189, 0.2531, 0.7896], ["O", 0.2441, 0.6404, 0.0617]]}, "structure_after_r2scan": {"lattice_angstrom": [[11.591, 0.289, -0.143], [0.289, 11.877, 0.068], [-0.143, 0.068, 12.05]], "sites_fractional": [["O", 0.8649, 0.136, 0.2001], ["O", 0.061, 0.8002, 0.5689], ["O", 0.2085, 0.1604, 0.2351], ["La", 0.4788, 0.9665, 0.693], ["O", 0.8059, 0.875, 0.959], ["In", 0.042, 0.4176, 0.0402], ["O", 0.9879, 0.8661, 0.2701], ["O", 0.2746, 0.9601, 0.1487], ["O", 0.8491, 0.3751, 0.0474], ["La", 0.8496, 0.7085, 0.3048], ["O", 0.6498, 0.2635, 0.1642], ["In", 0.9938, 0.4771, 0.3467], ["O", 0.3165, 0.886, 0.6426], ["O", 0.678, 0.3393, 0.3667], ["In", 0.2479, 0.4976, 0.502], ["O", 0.8674, 0.5783, 0.4548], ["In", 0.1049, 0.9277, 0.8901], ["In", 0.9424, 0.2249, 0.5008], ["In", 0.4076, 0.0071, 0.0298], ["In", 0.1739, 0.4184, 0.7685], ["In", 0.7294, 0.193, 0.7205], ["O", 0.7827, 0.5287, 0.679], ["O", 0.8068, 0.8619, 0.4518], ["In", 0.8917, 0.1684, 0.019], ["O", 0.9752, 0.5567, 0.9291], ["O", 0.8616, 0.6931, 0.1095], ["O", 0.7596, 0.9077, 0.2043], ["O", 0.5826, 0.8291, 0.8383], ["O", 0.0799, 0.4642, 0.5027], ["O", 0.5296, 0.3038, 0.5717], ["O", 0.6505, 0.3239, 0.8073], ["In", 0.3309, 0.1835, 0.866], ["O", 0.2085, 0.7897, 0.8386], ["O", 0.3772, 0.1914, 0.047], ["O", 0.6126, 0.6786, 0.1241], ["O", 0.4491, 0.8281, 0.0481], ["In", 0.8078, 0.316, 0.2334], ["In", 0.3667, 0.2379, 0.57], ["In", 0.1428, 0.7779, 0.3944], ["O", 0.0983, 0.4455, 0.2013], ["La", 0.9708, 0.5854, 0.6268], ["O", 0.8141, 0.4984, 0.243], ["O", 0.8666, 0.7467, 0.7389], ["O", 0.9587, 0.0479, 0.4845], ["O", 0.8712, 0.2103, 0.8392], ["In", 0.321, 0.2751, 0.1968], ["O", 0.0333, 0.7886, 0.9772], ["In", 0.8805, 0.9951, 0.3384], ["La", 0.7066, 0.4723, 0.5001], ["O", 0.4076, 0.3476, 0.8742], ["O", 0.0519, 0.2421, 0.0289], ["O", 0.2247, 0.9246, 0.4092], ["O", 0.0646, 0.6406, 0.3216], ["In", 0.6747, 0.9755, 0.8945], ["In", 0.1397, 0.6469, 0.9163], ["O", 0.3038, 0.3976, 0.6398], ["La", 0.1724, 0.0249, 0.569], ["In", 0.1532, 0.0986, 0.0871], ["In", 0.5466, 0.7009, 0.958], ["O", 0.0348, 0.0106, 0.7475], ["O", 0.351, 0.1282, 0.7025], ["O", 0.5685, 0.4604, 0.0556], ["In", 0.374, 0.4893, 0.985], ["La", 0.5738, 0.2675, 0.9872], ["O", 0.4524, 0.2406, 0.3166], ["La", 0.8324, 0.4269, 0.8405], ["O", 0.71, 0.0223, 0.7262], ["O", 0.1533, 0.5944, 0.735], ["O", 0.5303, 0.0126, 0.1617], ["In", 0.8703, 0.7125, 0.9226], ["In", 0.9194, 0.872, 0.1008], ["O", 0.7189, 0.6092, 0.9129], ["O", 0.9342, 0.3165, 0.3593], ["In", 0.6872, 0.0873, 0.1822], ["O", 0.2904, 0.7189, 0.2851], ["O", 0.4497, 0.592, 0.8654], ["O", 0.5823, 0.8221, 0.5779], ["In", 0.2163, 0.7497, 0.6704], ["In", 0.0291, 0.1978, 0.7653], ["La", 0.8966, 0.9098, 0.632], ["In", 0.5978, 0.2049, 0.4365], ["In", 0.2267, 0.561, 0.2301], ["In", 0.2955, 0.7918, 0.1298], ["O", 0.5927, 0.5804, 0.3709], ["O", 0.3422, 0.4922, 0.3618], ["O", 0.503, 0.0632, 0.8908], ["La", 0.3591, 0.0344, 0.3313], ["In", 0.743, 0.5493, 0.0865], ["O", 0.5211, 0.8543, 0.3392], ["O", 0.7059, 0.074, 0.364], ["In", 0.5897, 0.8409, 0.1812], ["O", 0.24, 0.0385, 0.9366], ["O", 0.7816, 0.2555, 0.5728], ["O", 0.1937, 0.47, 0.9396], ["O", 0.3461, 0.4357, 0.1467], ["In", 0.6361, 0.9305, 0.4505], ["La", 0.4577, 0.6963, 0.4496], ["O", 0.276, 0.1455, 0.4666], ["O", 0.5463, 0.5799, 0.603], ["O", 0.2658, 0.6699, 0.5215], ["La", 0.531, 0.4381, 0.256], ["O", 0.5193, 0.0606, 0.507], ["O", 0.9955, 0.4025, 0.7387], ["La", 0.6653, 0.6968, 0.7095], ["La", 0.493, 0.4392, 0.724], ["O", 0.7226, 0.1093, 0.0009], ["O", 0.0803, 0.2083, 0.6056], ["O", 0.007, 0.0138, 0.0277], ["O", 0.1741, 0.2581, 0.8315], ["O", 0.2556, 0.6413, 0.0632]]}, "run_times": ["r²SCAN and HSE06 on the channel's crystal in our DFT code (8 atoms): 8 s on 16 vCPUs (Intel Xeon).", "melt, quench and vibrations of the glass with PET-MAD, 6 runs (110 atoms): 1,729 to 2,575 s each on 4 vCPUs (AMD EPYC).", "r²SCAN relaxation of the glass in our DFT code, 6 runs (110 atoms): 214 to 796 s each on 16 vCPUs (AMD EPYC, Intel Xeon).", "levels of the glass in our DFT code, once with HSE06 and twice with dielectric-dependent PBE0, 6 runs (110 atoms): 312 to 891 s each on 16 vCPUs (AMD EPYC, Intel Xeon).", "melt and quench of the insulator on the channel with PET-MAD, 10 runs (280 atoms): 978 to 2,287 s each on 16 vCPUs (AMD EPYC).", "r²SCAN relaxation of the stack in our DFT code, 10 runs (376 atoms): 266 to 1,070 s each on 16 vCPUs (AMD EPYC, Intel Xeon)."]}